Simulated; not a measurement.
{"material": "amorphous La₄₀Zr₃₂Hf₂₈ oxynitride with 22% N", "family": "amorphous high-κ oxides", "design": {"base": "Zr", "second": "Hf", "second_percent": 28, "third": "La", "third_percent": 40, "fourth": null, "fourth_percent": 0, "nitrogen": 22}, "nominal_atomic_percent": {"Hf": 10.68, "La": 15.26, "N": 13.61, "O": 48.25, "Zr": 12.21}, "method": "One cell of this glass, which learned potentials quenched from the melt and DFT then relaxed. One cell's values scatter about the glass's. Springs kept the hot anions from pairing. So fast a quench leaves more disorder than a real glass has, and the composition may really crystallise or unmix. VASP then calculated the cells in r²SCAN+rVV10 at one k-point, without spin. A cell counts as relaxed if no force is over 0.15 eV/Å. A learned potential proposes how the ions follow a strain or a field, and directions in which it slides are pinned. That can leave one cell's modulus a fifth too high. The moduli are Voigt's averages, an upper bound. Neighbours are counted within 1.32 times the cation's usual distance to its three nearest anions, and their means are over the cations. The mean bond length averages each kind of bond's median. The formation energy is from the elements' crystals and molecules, whose runs had their own cutoff and k-meshes, with no correction. The electrons' responses are plain r²SCAN's. The spectrum is of independent electrons on a finer mesh, with the empty bands raised by HSE06's shift. Tauc's line is fitted where α is 30,000 to 200,000 per cm, and no gap is given where it ends well below the cells' lowest transitions. The index is at 633 nm, from ε∞ in a finite field, with that spectrum's dispersion.", "check_against_measurements": {"summary": "Against measurements on dense films and bulk glasses of oxides and oxynitrides, this method's mean error, and its root-mean-square error in a change, were: density 1% low and 5% (45 cases); Young's modulus 18% low and 21% (29 cases); index 1% high and 3% (34 cases); dielectric constant κ 3% low and 37% (76 cases); Tauc gap 13% low and 23% (31 cases, and 1 with no value). Over amorphous materials of all sorts, they were 1% high and 2% for 50 bond lengths, and 1% high and 13% for 53 coordination numbers. No formation energy or thermal conductivity was compared.", "properties": {"density": {"bar": "met", "least_change_taken_as_resolved": "12%"}, "Young's modulus": {"bar": "missed, with an error in a change of 21% (23% among films), against a bar of 11% and 64% for predicting no change", "least_change_taken_as_resolved": "26%"}, "refractive index": {"bar": "missed, with an error in a change of 4.1% among films, against a bar of 3.5% and 19% for predicting no change", "least_change_taken_as_resolved": "7%"}, "dielectric constant κ": {"bar": "missed, with an error in a change of 37% (45% among films), against a bar of 15% and 90% for predicting no change", "least_change_taken_as_resolved": "57%"}, "Tauc gap": {"bar": "missed, with an error in a change of 23%, against a bar of 9% and 39% for predicting no change", "least_change_taken_as_resolved": "26%"}, "mean bond length": {"bar": "missed, with an error in a change of 2.7% among films, against a bar of 2% and 22% for predicting no change", "least_change_taken_as_resolved": "4%"}, "mean coordination number": {"bar": "missed, with an error in a change of 13% (15% among films), against a bar of 10% and 69% for predicting no change", "least_change_taken_as_resolved": "17%"}}}, "known_limit": "In the comparison with measurements, five of nine films with much La or Zr had a calculated κ of 1.6 to 1.8 times the measured one, though two of LaLuO₃ had a third too little. So a rise in κ that comes from adding either may not be real.", "atoms_in_the_cell": {"Hf": 10, "La": 15, "N": 13, "O": 47, "Zr": 12}, "density_g_per_cm3": 6.618, "youngs_modulus_gpa": 94.472, "mean_coordination": 6.081, "mean_bond_length_angstrom": 2.278, "formation_energy_ev_per_atom": -3.217, "static_dielectric_constant": 22.082, "refractive_index": 2.212, "tauc_gap_ev": 3.9, "bulk_modulus_gpa": 97.959, "shear_modulus_gpa": 35.27, "electronic_dielectric_constant": 4.671, "hse06_gap_between_levels_at_gamma_ev": 3.976, "failures": [], "structure_from_the_learned_potential": {"cubic_cell_side_angstrom": 11.412, "positions_angstrom": {"Hf": [[4.76, 10.435, 5.461], [9.057, 5.138, 11.144], [7.624, 10.891, 3.171], [4.778, 1.482, 3.794], [1.825, 0.13, 5.998], [0.157, 10.523, 0.547], [10.16, 4.785, 4.279], [5.362, 10.134, 8.772], [11.154, 2.238, 0.129], [3.959, 1.927, 7.182]], "La": [[10.025, 8.262, 9.976], [2.356, 8.217, 7.039], [1.893, 4.172, 5.634], [3.252, 1.351, 10.961], [7.69, 11.295, 11.044], [9.935, 1.469, 3.987], [7.472, 8.113, 6.342], [4.082, 4.096, 2.097], [1.646, 1.313, 2.817], [7.005, 3.763, 5.342], [4.593, 10.145, 1.805], [11.073, 0.188, 8.648], [0.843, 5.517, 1.508], [6.433, 2.999, 9.496], [2.855, 8.689, 10.871]], "N": [[3.965, 8.668, 5.152], [10.918, 5.968, 10.883], [11.077, 0.854, 1.577], [0.793, 10.04, 6.894], [9.129, 4.782, 6.176], [9.184, 10.319, 7.199], [1.968, 1.951, 6.827], [5.26, 7.011, 11.154], [5.704, 5.303, 9.006], [9.364, 10.039, 3.867], [5.656, 10.996, 3.691], [11.311, 4.598, 8.04], [8.659, 3.554, 3.634]], "O": [[3.905, 1.259, 1.862], [4.884, 7.992, 2.422], [2.78, 5.824, 3.054], [0.979, 0.788, 10.588], [7.583, 2.635, 7.407], [6.006, 2.874, 3.049], [2.965, 5.953, 8.59], [9.905, 10.631, 10.567], [0.278, 7.317, 8.327], [4.424, 3.862, 6.744], [3.744, 11.168, 7.114], [6.844, 9.218, 9.704], [7.883, 0.813, 4.968], [6.334, 10.21, 6.742], [2.115, 10.41, 1.172], [3.168, 0.139, 4.447], [8.656, 7.21, 8.148], [4.313, 1.946, 9.083], [9.895, 1.538, 6.964], [6.702, 0.407, 8.816], [4.592, 10.726, 10.651], [5.901, 6.166, 5.542], [0.164, 3.388, 3.994], [10.629, 8.872, 1.357], [5.345, 1.518, 5.734], [0.223, 5.812, 5.446], [8.283, 1.042, 2.201], [4.286, 3.715, 11.188], [10.217, 2.182, 9.664], [0.77, 9.28, 10.352], [3.219, 2.893, 3.939], [5.574, 5.62, 2.906], [7.832, 7.714, 2.723], [7.34, 4.916, 0.98], [7.058, 2.089, 0.07], [10.435, 6.214, 2.862], [9.699, 3.541, 0.853], [9.893, 7.877, 5.441], [3.17, 6.188, 5.861], [3.607, 9.014, 8.815], [1.39, 3.169, 0.899], [8.179, 7.027, 11.08], [8.501, 4.352, 9.462], [2.286, 6.206, 11.162], [5.715, 7.712, 7.822], [0.344, 0.142, 4.636], [6.937, 10.119, 1.425]], "Zr": [[6.428, 6.826, 1.541], [4.272, 6.878, 4.132], [9.681, 8.188, 2.994], [4.118, 5.503, 10.332], [9.616, 3.327, 7.943], [4.747, 5.817, 7.221], [10.449, 9.855, 5.737], [7.857, 0.5, 6.958], [10.358, 6.245, 6.943], [7.731, 3.045, 1.841], [0.891, 5.738, 9.36], [6.702, 7.106, 9.577]]}}, "structure_relaxed_by_dft": {"cubic_cell_side_angstrom": 11.395, "positions_angstrom": {"Hf": [[4.759, 10.419, 5.433], [9.038, 5.13, 11.153], [7.623, 10.84, 3.149], [4.786, 1.497, 3.778], [1.84, 0.133, 5.986], [0.147, 10.492, 0.566], [10.145, 4.764, 4.289], [5.395, 10.045, 8.743], [11.132, 2.227, 0.126], [3.962, 1.937, 7.171]], "La": [[9.992, 8.262, 9.991], [2.333, 8.192, 7.034], [1.907, 4.173, 5.591], [3.241, 1.325, 10.942], [7.655, 11.27, 11.018], [9.908, 1.45, 4.002], [7.477, 8.091, 6.302], [4.098, 4.098, 2.054], [1.655, 1.302, 2.814], [6.985, 3.765, 5.352], [4.578, 10.135, 1.788], [11.046, 0.158, 8.643], [0.833, 5.498, 1.525], [6.405, 3.005, 9.502], [2.849, 8.683, 10.834]], "N": [[3.94, 8.664, 5.132], [10.895, 5.983, 10.89], [11.06, 0.857, 1.587], [0.788, 10.034, 6.9], [9.105, 4.767, 6.181], [9.18, 10.289, 7.201], [1.975, 1.958, 6.798], [5.263, 7.007, 11.114], [5.711, 5.3, 8.95], [9.375, 10.032, 3.862], [5.652, 10.987, 3.664], [11.292, 4.58, 8.049], [8.647, 3.54, 3.646]], "O": [[3.93, 1.274, 1.844], [4.847, 7.973, 2.372], [2.759, 5.814, 3.046], [0.964, 0.795, 10.566], [7.564, 2.612, 7.414], [6.0, 2.904, 3.049], [2.962, 6.036, 8.564], [9.875, 10.604, 10.587], [0.247, 7.304, 8.347], [4.408, 3.877, 6.725], [3.732, 11.163, 7.065], [6.899, 9.191, 9.705], [7.869, 0.77, 4.962], [6.339, 10.187, 6.711], [2.113, 10.427, 1.163], [3.174, 0.15, 4.421], [8.625, 7.186, 8.144], [4.285, 1.957, 9.075], [9.88, 1.539, 6.949], [6.659, 0.384, 8.792], [4.61, 10.678, 10.638], [5.918, 6.191, 5.545], [0.171, 3.387, 3.982], [10.664, 8.829, 1.387], [5.353, 1.527, 5.72], [0.219, 5.815, 5.45], [8.272, 1.025, 2.192], [4.291, 3.736, 11.148], [10.138, 2.147, 9.664], [0.765, 9.293, 10.332], [3.226, 2.899, 3.912], [5.571, 5.634, 2.903], [7.807, 7.712, 2.797], [7.316, 4.905, 0.991], [7.008, 2.082, 0.087], [10.407, 6.179, 2.863], [9.678, 3.527, 0.853], [9.872, 7.854, 5.42], [3.167, 6.186, 5.828], [3.58, 9.029, 8.784], [1.384, 3.159, 0.874], [8.16, 7.019, 11.118], [8.472, 4.372, 9.46], [2.288, 6.169, 11.154], [5.699, 7.771, 7.841], [0.364, 0.141, 4.617], [6.937, 10.052, 1.415]], "Zr": [[6.444, 6.846, 1.525], [4.253, 6.868, 4.092], [9.677, 8.16, 3.028], [4.128, 5.525, 10.29], [9.592, 3.308, 7.95], [4.736, 5.842, 7.193], [10.442, 9.834, 5.735], [7.829, 0.498, 6.949], [10.344, 6.218, 6.957], [7.722, 3.032, 1.844], [0.893, 5.733, 9.375], [6.746, 7.074, 9.534]]}}, "run_times": ["melt and quench on the learned potential PET-MAD-S 1.6 (with VASP's single points, to correct its pressure), 6 runs (97 to 102 atoms): 5,300 to 6,584 s each on 4 vCPUs (AMD EPYC, Intel Xeon).", "r²SCAN+rVV10 relaxation in VASP, 6 runs (97 to 102 atoms): 412 to 805 s each on 16 vCPUs (AMD EPYC, Intel Xeon).", "r²SCAN response to a field in VASP, 4 runs (97 to 102 atoms): 2,368 to 4,978 s each on 16 vCPUs (AMD EPYC, Intel Xeon).", "r²SCAN+rVV10 force constants in VASP, 4 runs (97 to 102 atoms): 975 to 1,691 s each on 16 vCPUs (AMD EPYC).", "r²SCAN+rVV10 elastic constants in VASP, 6 runs (97 to 102 atoms): 1,676 to 3,896 s each on 16 vCPUs (AMD EPYC, Intel Xeon).", "HSE06 levels in VASP, 4 runs (97 to 102 atoms): 441 to 666 s each on 16 vCPUs (AMD EPYC).", "r²SCAN optical spectrum in VASP, 4 runs (97 to 102 atoms): 1,151 to 1,891 s each on 16 vCPUs (AMD EPYC)."]}